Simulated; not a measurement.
{"formula": "La2CrAl3", "space_group": "R-3m", "property": "altermagnetism and spin splitting", "method": {"name": "r²SCAN", "program": "dft", "known_error": "Its classing of a given order agreed with a second analysis for all 137 antiferromagnets in our tests, so it is as sure as the calculated order and structure."}, "notes": ["In the calculated order, spins are opposed in all of the Cr–Cr pairs at 5.68 Å and in none at 5.84 Å. The real crystal's pattern can be another.", "The remaining notes are on the crystal's structure and ground state.", "r²SCAN puts the magnetic metals Cr, Fe and Co too low in energy beside many of their compounds, so one that has been made can seem unstable, most of all where that element is among its competing phases.", "r²SCAN can give a metal moments that are too large, or that the real one lacks, and can choose the wrong order."], "structure": {"cell": {"a": 5.842, "c": 13.706}, "sites": [["La", "6c", 0, 0, 0.3793], ["Cr", "3a", 0, 0, 0], ["Al", "9d", 0.5, 0, 0.5]], "relaxed_in": "r²SCAN", "starting_structure": "a guess, made by putting other elements into a structure that a learned potential had relaxed, and scaling its cell"}, "values": {"is_altermagnet": false, "largest_spin_moment_within_a_sphere_μB": 3.7}, "ground_state": {"method": "r²SCAN", "program": "dft", "energy_above_hull_meV_per_atom": 29, "magnetic_order": "antiferromagnetic"}, "notes_on_the_results": {"notes": ["It isn't an altermagnet, since a translation takes one spin's atoms to the other's, which makes the two spins' bands the same at every k-point. None of the orders that were searched is one."]}}